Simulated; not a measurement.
{"step": "CH3C(C)CH* → CH3CC* + CH*", "face": "Al₃Sc(111)", "about": "Part of a network of reactions for the thermal atomic layer deposition of Al3Sc on itself. The slab was cut from the crystal at rev-vdW-DF2's lattice (a = 4.094 Å), and is 7.3 Å thick, with its lowest 50% of atoms held and Al and Sc outermost. In rev-vdW-DF2 it had the lowest surface energy of 9 endings of 5 low-index faces that aren't polar, each in its smallest cell, at chemical potentials midway between those of the film's equilibria with its two neighbouring solids. In rev-vdW-DF2's tests of this slab with Cl, CO and an adatom, a finer k-mesh than the energies' moved an energy of adsorption by up to 0.03 eV (2.3%), a wider cell (where the site was the same) by 0.04 eV (2.8%), and more held layers by 0.11 eV (7.6%), where the percentages are of those energies' mean size.", "method": "Plane-wave PAW DFT in our DFT code. rev-vdW-DF2 made the structures and vibrations, from starts that learned potentials proposed, and r²SCAN+rVV10, optB88-vdW and RPBE are single points on those structures. optB88-vdW is close kin to rev-vdW-DF2, so their agreement shows little, and RPBE has no dispersion, so it binds large fragments too weakly. A star marks what is adsorbed. Each fragment is alone in its cell on a clean face, where a film that grows is crowded and rough. Energies are electronic, with no zero-point energy unless they say so. The slab is Al48Sc16, with its lowest 32 atoms held, in a cell of 1.16 nm² by 25 Å, with a dipole correction. Its k-mesh is 2×2 shifted for structures and 3×3 shifted for energies, which are extrapolated from a Gaussian smearing of 0.2 eV. Each energy had a search for lower electronic states. rev-vdW-DF2's also tested for a magnet, and the other methods have spin only where it found one. Wavenumbers are with the slab held still, so by the reduced mass the stretch of a bond to one of its atoms is too low, by up to about half where that atom is much the lighter. Reactants and products are each at their lowest found, and apart, from runs that aren't among those timed here. Atoms count as bonded within 1.22 times the sum of their covalent radii plus 0.1 Å, and hollows of different stacking aren't told apart.", "search": "The learned potential PET-MAD began 18 scans and 40 guesses with the bonds half made, and refined the lowest, which it also tried at 24 other places. Another learned potential climbed from 32 copies of the lowest tops. DFT tried 3 of the lowest paths, and a lower one may exist. Moves between sites and conformers are taken to be faster than the step. One calculator jumped between all these structures, which is the likely cause of any warning on its trajectory's energy.", "known_errors": ["Against 15 barriers of small molecules on Ru, Rh, Ir and NiAl, derived from measurements (three are those of functionals that match molecular beams, one of them RPBE), the mean absolute error was 0.41 eV (46% of the mean size) in rev-vdW-DF2, 0.50 (55%) in r²SCAN+rVV10, 0.35 (39%) in optB88-vdW and 0.16 (18%) in RPBE. On average rev-vdW-DF2 put the 7 from the gas 0.56 eV (77%) too low, the 5 splittings on the surface 0.29 eV (31%) too low and the 3 recombinations 0.28 eV (22%) too high. In rev-vdW-DF2, 29 differences between them of over 0.2 eV (0.87 on average) were 58% off, and 86% had the right sign. So rev-vdW-DF2 missed our pass mark (0.2 eV and 25%, with differences under 50% off and 85% right in sign). RPBE met it. Trends between faces are barely tested. No measured case had a halogen, a precursor or a large ligand, or was on Mo or a silicide.", "A random 162 steps were searched again on PET-MAD alone, about three times as hard and from another seed. In rev-vdW-DF2 its top was over 0.1 eV lower (about 14% of a typical barrier) in 24, and that much higher in 11. Only 10 of the lower ones were converged saddles that lead to the products, and those were at most 0.5 eV lower.", "As a test of the program alone, VASP made r²SCAN+rVV10 single points on the same structures for 1099 steps of smaller fragments without spin. Its barriers differed from our DFT code's by a mean 0.004 eV (0.6% of their mean size), and by at most 0.03."], "outcome": "The top is a saddle that was converged on DFT's forces, with a negative curvature along its mode. DFT relaxations from its two sides gave the structures before and after it. Those could stop at 0.05 eV/Å, so either may be a shelf and no true minimum.", "top_above_the_reactants_eV": {"rev-vdW-DF2": 1.28, "r²SCAN+rVV10": 1.33, "optB88-vdW": 1.22, "RPBE": 1.27, "range": "0.11 eV, 9% of their mean size (0.11 eV without RPBE)"}, "reaction_energy_eV": {"rev-vdW-DF2": 0.69, "r²SCAN+rVV10": 0.5, "optB88-vdW": 0.57, "RPBE": 0.92, "range": "0.42 eV, 63% of their mean size (0.19 eV without RPBE)", "signs": "agree"}, "rates": {"about": "By transition-state theory, at kT/h over the highest in free energy of the top and the two sides, with no tunnelling, diffusion or count of equivalent paths. Where two fragments meet, a constant is per site, and is to be multiplied by both coverages. The adsorbate's atoms vibrate harmonically on a rigid slab, with imaginary modes and those under 50 cm⁻¹ raised to that, which understates the entropy of what is loosely bound.", "°C": [200, 300, 400], "forward": {"rev-vdW-DF2_zero_point_change_to_the_top_eV": -0.06, "rev-vdW-DF2_prefactor_over_the_top_at_300_°C_per_s": "1.3e+13", "log10_rate_constant_per_s": {"rev-vdW-DF2": [0.0, 2.4, 4.0], "r²SCAN+rVV10": [-0.5, 1.9, 3.7], "optB88-vdW": [0.7, 2.9, 4.5], "RPBE": [0.2, 2.5, 4.2], "range": [1.2, 1.0, 0.8], "range_without_RPBE": [1.2, 1.0, 0.8]}}, "backward": {"rev-vdW-DF2_zero_point_change_to_the_top_eV": 0.03, "rev-vdW-DF2_prefactor_over_the_top_at_300_°C_per_s": "1.8e+13", "log10_rate_constant_per_s": {"rev-vdW-DF2": [6.7, 7.8, 8.7], "r²SCAN+rVV10": [4.0, 5.7, 6.8], "optB88-vdW": [6.0, 7.3, 8.2], "RPBE": [9.3, 10.0, 10.5], "range": [5.3, 4.3, 3.7], "range_without_RPBE": [2.7, 2.1, 1.9]}}}, "in_rev-vdW-DF2": {"apart": {"CH3C(C)CH*": "C to 2 Al and 1 Sc (×2); C to 1 Al", "CH*": "C to 3 Al and 1 Sc", "CH3CC*": "C to 3 Al and 1 Sc; C to 2 Al and 1 Sc"}, "along_the_path": {"before": {"eV_against_the_top_on_the_structures_mesh": -1.31, "parting_C2–C3_Å": 1.42, "bonded": "C to 2 Al and 1 Sc; C to 1 Sc; C to 1 Al and 1 Sc"}, "top": {"eV_against_the_top_on_the_structures_mesh": 0.0, "parting_C2–C3_Å": 2.27, "bonded": "C to 2 Al and 1 Sc (×2); C to 1 Sc"}, "after": {"eV_against_the_top_on_the_structures_mesh": -0.08, "parting_C2–C3_Å": 2.81, "bonded": "C to 2 Al and 1 Sc (×2); C to 1 Al and 1 Sc"}}, "at_the_top": {"bonds_to_the_slab_Å": {"C1–Al(s)": [2.0, 2.2], "C1–Sc(s)": [2.29], "C2–Sc(s)": [2.41], "C3–Al(s)": [2.04, 2.08], "C3–Sc(s)": [2.11]}, "own_bonds_Å": {"C1–C2": 1.29, "C3–H4": 1.1, "C2–C5": 1.47, "C5–H6": 1.1, "C5–H7": 1.1, "C5–H8": 1.1}, "bader_charge_e": -2.83, "bader_charges_e": {"C1": -1.17, "C2": -0.25, "C3": -1.61, "H4": 0.03, "C5": 0.07, "H6": 0.04, "H7": 0.04, "H8": 0.03}, "work_function_eV": {"clean": 4.43, "with_it": 3.95}, "d_band_centre_of_the_bonded_atoms_when_clean_eV": 1.95, "largest_move_of_a_slab_atom_Å": 0.14, "wavenumbers_cm-1": "92i 31 163 168 223 300 336 370 426 483 520 646 771 946 985 1007 1339 1410 1415 1716 2929 2984 3009 3012", "structure_Å": "C1 0.00 0.00 1.28; C2 0.47 -0.88 2.09; C3 1.46 -2.73 1.20; H4 1.47 -3.29 2.15; C5 0.51 -1.29 3.50; H6 -0.08 -2.21 3.66; H7 1.54 -1.52 3.83; H8 0.08 -0.50 4.14; Sc(s) 1.53 -1.05 -0.07; Al(s) -1.47 -0.95 -0.06; Al(s) 0.04 1.60 0.09; Al(s) 0.02 -3.57 0.01; Al(s) 3.05 -3.47 0.09"}}, "run_times": ["a search for a fragment's poses with the learned potential PET-MAD (72 atoms): 505 s on 16 vCPUs (Intel Xeon).", "a search for a step's saddles with the learned potential PET-MAD (72 atoms): 2,170 s on 16 vCPUs (Intel Xeon).", "rev-vdW-DF2 search for a saddle and its ends in our DFT code, with the learned potential PET-MAD choosing the steps, 2 runs (72 atoms): 375 to 407 s each on 16 vCPUs (AMD EPYC).", "rev-vdW-DF2 relaxation of a slab in our DFT code (64 atoms): 17 s on 16 vCPUs (AMD EPYC).", "rev-vdW-DF2 single point on a slab in our DFT code, with a search for lower electronic states, 3 runs (64 to 72 atoms): 14 to 121 s each on 16 vCPUs (AMD EPYC).", "r²SCAN+rVV10 single point on a slab in our DFT code, with a search for lower electronic states, 2 runs (64 to 72 atoms): 59 to 77 s each on 16 vCPUs (AMD EPYC).", "optB88-vdW single point on a slab in our DFT code, with a search for lower electronic states, 2 runs (64 to 72 atoms): 23 to 26 s each on 16 vCPUs (AMD EPYC).", "RPBE single point on a slab in our DFT code, with a search for lower electronic states, 2 runs (64 to 72 atoms): 12 to 21 s each on 16 vCPUs (AMD EPYC).", "searches for saddles and their ends with a learned potential, and not DFT (72 atoms): 17 s on one shared H100.", "rev-vdW-DF2 force constants of an adsorbate by finite differences in our DFT code, 2 runs (72 atoms): 276 to 648 s each on 16 vCPUs (Intel Xeon)."]}